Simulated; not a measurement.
{"defect": "Ga in place of Al", "place": "0.9 Å into the amorphous Al₂O₃ from interface 2, the N face, (000-1), of Al₀.₂₅Ga₀.₇₅N under Al₂O₃", "stack": "Al₂O₃ on Al₀.₂₅Ga₀.₇₅N(0001)", "series": ["Ga on the Al site of amorphous Al₂O₃ in a stack of Al₂O₃ on Al₀.₂₅Ga₀.₇₅N(0001), by its depth at interface 2, the N face, (000-1), of Al₀.₂₅Ga₀.₇₅N under Al₂O₃"], "model": "The clean cell has 285 atoms and is 11.5 × 11.5 Å in the plane. It repeats 13 Å of Al₀.₂₅Ga₀.₇₅N and 11 Å of amorphous Al₂O₃, with no vacuum. The cell is a periodic stack of 13 Å of Al₀.₂₅Ga₀.₇₅N(0001), at GaN's r²SCAN lattice in the plane, and 11 Å of amorphous Al₂O₃, of about 3.2 g/cm³. The alloy's Al atoms lie at random, while its band edges are those of an ordered crystal. The channel's two faces have 12 N–Al, 10 Ga–O, 4 Al–O, 3 N–H and 1 Ga–H bonds. The film has just enough oxygen to close every shell. The learned potentials NEP89 and PET-MAD melted the film and cooled it over about 110 ps, with restraints that kept the faces' chosen bonds, the layers and a small dipole, and hindered its crystallising. It was chosen from several such quenches for a clean gap and a weak field in the channel, in r²SCAN, as Al₂O₃ on GaN(0001), whose elements were then changed. r²SCAN made and undid 24 defects in it, to let it settle, and relaxed its atoms and its period. A real interface has many local structures, and this is only one model. The disorder of so small a cell leaves a built-in field of about 0.6 V/nm in the film, in HSE06, which shifts its levels with depth. The Al₂O₃ has partly ordered, following the crystal, with its O in five planes, so it is no true glass, though its band edges are taken as the glass's.", "method": "Plane-wave PAW DFT in our DFT code, with waves that fade out about a cutoff of 510 eV and end at 561, the one k-point (¼, ¼, ¼) and 0.01 eV of Gaussian smearing. The meta-GGA r²SCAN and the screened hybrid HSE06 each relaxed all the atoms, at a fixed lattice. The learned potential PET-MAD, which knows no charge, relaxed 50 starts near this site and proposed 16 forms. Rough neutral single points, and then the relaxed states' orbitals, suggested which charges could be stable with the Fermi level between about -1.0 and 4.5 eV on HSE06's scale below. No charge past ±4 was tried, nor past ±2 in a cell that differs from the clean one only by an O atom or an added H. r²SCAN relaxed the likeliest forms, and some that were built by rule, with the charge +2, +1, 0 or −1. In each charge that it held, it also relaxed any new form among the lowest two that another learned potential found from those forms and 32 or more distortions. That search had two rounds, whose starts and forms are counted together, repeats included. The second had more and other distortions, and handed up to twice as many forms to r²SCAN. HSE06 relaxed the lowest of them and further starts, with the charge +2, +1, 0 or −1. Each charge's lowest state was then solved again, in every functional, with a free spin and a search for lower electronic states. A charge counts only if it stays at the defect. Its periodic images are removed by this study's own solution of Komsa and Pasquarello's model, with a Gaussian charge and a fitted dipole between layers of calculated permittivity, lined up at the far atoms. As a check, HSE06 relaxed each state again in a cell of twice the area, without that search. A layer's band edges are calculated apart, in the same functional on a k-mesh, and lined up by the potential at its inner atoms. They are the bulk material's, and lack a thin layer's confinement, though a monolayer's are those of the lone sheet. A crystal's have r²SCAN's shift from spin–orbit coupling, which nothing else has, and a glass's lie in the tails of its bands. No energy has vibrations or temperature.", "known_errors": "Against 10 measured levels of dangling bonds at Si and SiC under SiO₂, HSE06 was 0.58 eV off on average (28% of the gap). That failed our check, as it did no better between like cases than predicting no change. On Si its +1/0 levels were on average 0.31 eV too low (28%), and its 0/−1 levels 0.13 eV too high (12%). On SiC those of a C adatom over a second-layer C, which may not be the measured centre, were 2.01 eV too high (62%). On the hollow site, which was tried afterwards, its +1/0 level was 0.43 eV too low (13%), and its 0/−1 level 0.92 eV too high (28%). Against 46 measured levels of main-group defects in bulk crystals, placed in the middle of such stacks' channels, HSE06 gave a value for 43, and was 0.13 eV off on average (7% of the gap). That missed our marks, but beat predicting no change between like cases. Against 24 measured levels of transition metals placed likewise, HSE06 was 0.18 eV off on average (13% of the gap). That passed our check. Against 9 measured levels in insulators, which are less surely assigned, HSE06 gave a value for 7, and was 0.54 eV off on average (8% of the insulator's calculated gap), mostly too low. That missed our marks, but beat predicting no change between like cases. Against 36 measured valence offsets at insulators, HSE06 was 0.73 eV off on average (36% of their size), mostly too low. That missed our marks, but beat predicting no change between like cases. HSE06's isotropic hyperfine couplings were a median of 22% from 9 measured ones. That missed our marks, but beat predicting no change between like cases. This stack's HSE06 barrier for holes from Al₀.₂₅Ga₀.₇₅N into amorphous Al₂O₃, at its (0001) face, is 0.77 eV (77%) under the median of 2 laboratories' measurements. This stack's HSE06 barrier for electrons from Al₀.₂₅Ga₀.₇₅N into amorphous Al₂O₃, at its (0001) face, is 0.64 eV (30%) under one laboratory's measurement. A 4×4 k-mesh moved r²SCAN's formation energies of seven defects by up to 0.03 eV (about 1%) in a stack on Si that is 12 Å wide, and a Si vacancy's by 0.18 eV (about 5%) in one of 11 Å. The search for forms had one round unless the method says two, and it can miss a lower one, above all in a glass. After one round, a harder search put some charge over 0.1 eV lower in r²SCAN in 18 of 70 random defects, by 0.55 eV on average (19% of those formation energies) and up to 1.3. After two, a third round did so in 8 of 50 others, by 0.47 eV on average (23% of those formation energies) and up to 1.0. A state with fewer than two unpaired electrons had our DFT code's light search for lower electronic states, and its standard one lowered none of 180 such states. In 139 defects, VASP's r²SCAN levels on the same structures differed by 0.02 eV on average (0.8% of the first layer's HSE06 gap).", "notes": ["The defect may have further levels in its own layer's wider gap, since a charge whose orbital lies in the bands of Al₀.₂₅Ga₀.₇₅N can't be kept on it here.", "A level within about 1 eV of an edge of amorphous Al₂O₃ may be that of a carrier which the glass traps by itself, beside the defect.", "At a level outside the gap of Al₀.₂₅Ga₀.₇₅N, one of the two charges would in time give its carrier to those bands. It stays at the defect here, since this thin cell's gap is wider or its own atoms hold it."], "conventions": "Edges, levels and orbitals count from each functional's own valence edge of Al₀.₂₅Ga₀.₇₅N, where that layer comes nearest to the defect. A formation energy has the Fermi level there, and exchanges atoms with α-Ga and fcc Al. A solid element has its r²SCAN structure, a dense k-mesh, and no spin unless it's Cr, Mn, Fe, Co or Ni. A hybrid's energy for a metal is a doubtful zero, as the program often warned there of an unstable state, and its search lowered Co and Ni by 0.1 to 0.3 eV an atom. Atoms keep their numbers in the clean stack. The near atoms' places count from the defect's centre, with z across the layers. Each is at its periodic image nearest that, so a bond may cross the cell's edge. An IAO charge is an atom's charge in our DFT code's intrinsic atomic orbitals. A distortion includes any shift of whole layers against each other, which so small a cell can exaggerate.", "the_site_in_the_clean_stack_in_HSE06": {"atoms": [{"atom": "Al179", "bonds_angstrom": ["O 1.707", "O 1.854", "O 1.854", "N 1.899"], "bond_angles_degrees": [101.2, 101.8, 106.0, 110.5, 112.9, 123.3], "iao_charge": 1.29}]}, "band_edges_eV": {"HSE06": {"Al₀.₂₅Ga₀.₇₅N": {"valence": 0.0, "conduction": 3.71}, "amorphous Al₂O₃": {"valence": -0.95, "conduction": 4.49}}, "HISS": {"Al₀.₂₅Ga₀.₇₅N": {"valence": 0.0, "conduction": 4.6}, "amorphous Al₂O₃": {"valence": -1.19, "conduction": 5.32}}, "TASK": {"Al₀.₂₅Ga₀.₇₅N": {"valence": 0.0, "conduction": 3.67}, "amorphous Al₂O₃": {"valence": -0.76, "conduction": 5.36}}, "r²SCAN": {"Al₀.₂₅Ga₀.₇₅N": {"valence": 0.0, "conduction": 2.89}, "amorphous Al₂O₃": {"valence": -0.69, "conduction": 3.68}}, "G₀W₀ from HSE06, in the bulk crystal, on HSE06's scale, with no like correction to the defect's levels": {"known_error": "G₀W₀'s edges aren't shown to be better than the hybrids'. It has no vertex terms or vibrations, its gap of Si is 1.41 eV, or 26% over the 1.12 measured at room temperature, and a start from r²SCAN made seven crystals' gaps 6 to 15% narrower.", "Al₀.₂₅Ga₀.₇₅N": {"valence": -0.83, "conduction": 3.65}}}, "lowest held charges as the Fermi level rises through the gap of Al₀.₂₅Ga₀.₇₅N": {"HSE06": ["0"], "HISS": ["0"], "TASK": ["0"], "r²SCAN": ["0"]}, "charge_transition_levels": [{"charges": "+1/0", "eV": {"HSE06": -0.41, "HISS": -0.08, "TASK": -0.93, "r²SCAN": -0.88}, "against Al₀.₂₅Ga₀.₇₅N": {"under the valence edge": ["HSE06", "HISS", "TASK", "r²SCAN"]}, "in_HSE06": {"both_charges_can_be_the_lowest": true, "mass_weighted_distortion_angstrom_root_u": 8.7, "note": "The two charges differ in their bonds, so the distortion and any relaxation energy include that rebonding, which may have a barrier.", "from the edges of Al₀.₂₅Ga₀.₇₅N, eV": {"over_valence": -0.41, "under_conduction": 4.12}, "from the edges of amorphous Al₂O₃, eV": {"over_valence": 0.54, "under_conduction": 4.89}, "at the fixed atoms of charge +1": {"vertical_level_eV": 1.92, "relaxation_energy_eV": 2.33}, "eV in a cell of twice the area": -0.41}}], "charge_states": [{"charge": "+1", "formation_energy_eV": {"HSE06": 2.95, "HISS": 2.77, "r²SCAN": 3.51}, "in_HSE06": {"net_spin_moment_mu_B": 1, "atoms": [{"atom": "Ga286", "bonds_angstrom": {"O219": 1.765, "O285": 1.904, "O210": 1.909, "O258": 2.128}, "bond_angles_degrees": [81.9, 100.3, 104.8, 114.0, 123.2, 130.4], "iao_charge": 1.18}, {"atom": "N10", "bonds_angstrom": {"Al24": 1.889, "Ga28": 1.943, "Ga25": 1.955}, "bond_angles_degrees": [115.9, 116.1, 118.3], "iao_charge": -0.63, "iao_charge_in_the_clean_stack": -0.97}], "new_bonds_angstrom": {"O210–Ga286": 1.91, "O219–Ga286": 1.76, "O258–Ga286": 2.13, "O285–Ga286": 1.9}, "largest_move_of_a_host_atom_angstrom": {"within 5 Å": 0.28, "beyond": 0.09}, "hirshfeld_spins": {"N10": 0.73}, "hyperfine_couplings_MHz": [{"atom": "Ga28", "isotope": "Ga-69", "isotropic": -107.2, "principal_values": [-108.5, -107.9, -105.3]}, {"atom": "N10", "isotope": "N-14", "isotropic": 28.8, "principal_values": [-9.8, -9.2, 105.3]}, {"atom": "Al24", "isotope": "Al-27", "isotropic": -29.4, "principal_values": [-30.8, -30.1, -27.2]}, {"atom": "N40", "isotope": "N-14", "isotropic": 6.5, "principal_values": [3.6, 3.7, 12.1]}], "localised_orbitals": [{"eV": 1.76, "spin": "down", "filling": 0.0, "share_on_the_near_atoms": 0.73, "largest_shares": {"N10": 0.66}}], "included_correction_for_periodic_images_eV": 0.11, "near_atoms_angstrom": {"Ga286": [0.1, 0.04, -0.98], "O219": [-1.61, -0.05, -0.6], "O285": [0.64, 1.77, -0.39], "O210": [1.08, -1.55, -0.59], "N10": [0.09, -0.05, 2.17], "Ga25": [-1.32, 1.28, 2.41], "O258": [0.1, -0.81, -2.94], "Al251": [-0.71, 3.04, -0.26], "O277": [2.17, 0.07, -2.26], "Ga28": [1.91, 0.55, 2.5], "Al202": [-3.08, 0.85, -0.36], "Al259": [0.91, -3.1, 0.23], "Al24": [-0.36, -1.82, 2.65], "H168": [-2.05, -2.33, 1.02], "Al244": [1.61, -1.72, -2.33], "Al226": [2.31, 2.45, -0.07], "H166": [3.2, -0.81, 0.91]}}, "change of HSE06's formation energy in a cell of twice the area, eV": 0.0}, {"charge": "0", "formation_energy_eV": {"HSE06": 2.54, "HISS": 2.68, "r²SCAN": 2.63}, "in_HSE06": {"net_spin_moment_mu_B": 0, "atoms": [{"atom": "Ga286", "bonds_angstrom": {"O219": 1.781, "O210": 1.93, "N10": 1.934, "O285": 1.944}, "bond_angles_degrees": [100.6, 102.0, 106.6, 112.1, 113.4, 121.5], "iao_charge": 1.1}], "new_bonds_angstrom": {"N10–Ga286": 1.93, "O210–Ga286": 1.93, "O219–Ga286": 1.78, "O285–Ga286": 1.94}, "largest_move_of_a_host_atom_angstrom": {"within 5 Å": 0.13, "beyond": 0.03}, "included_correction_for_periodic_images_eV": 0.0, "near_atoms_angstrom": {"Ga286": [0.0, 0.0, 0.0], "O219": [-1.66, -0.08, -0.64], "O210": [1.05, -1.54, -0.5], "N10": [0.09, -0.07, 1.93], "O285": [0.63, 1.81, -0.32], "Ga25": [-1.29, 1.26, 2.44], "Al251": [-0.71, 3.05, -0.28], "Ga28": [1.85, 0.54, 2.49], "Al244": [1.57, -1.64, -2.23], "Al24": [-0.35, -1.76, 2.63], "Al202": [-3.1, 0.84, -0.39], "O277": [2.27, 0.04, -2.31], "Al259": [0.9, -3.12, 0.25], "O258": [0.21, -0.92, -3.14], "H168": [-2.07, -2.33, 1.03], "Al226": [2.3, 2.46, -0.06], "H166": [3.19, -0.81, 0.92]}}, "change of HSE06's formation energy in a cell of twice the area, eV": 0.0}], "to_add_to_HSE06's_formation_energies_eV": {"with Al from amorphous Al₂O₃ that is in equilibrium with the element O": -7.49}, "charges_tried_and_not_held": {"HSE06": {"+2": "a hole lay in the stack's own filled states, wholly or in part", "−1": "an electron lay in the stack's own empty states, wholly or in part"}, "r²SCAN": {"+2": "a hole lay in the stack's own filled states, wholly or in part", "−1": "an electron lay in the stack's own empty states, wholly or in part"}}, "agreement_of_the_functionals": {"formation_energies_of_one_sign": "2 of 2"}, "run_times": ["r²SCAN relaxation in our DFT code (285 atoms): 55 s on 16 vCPUs (AMD EPYC).", "search of the defect's forms with the learned potential PET-MAD, 2 runs (285 atoms): 157 to 210 s each on 16 vCPUs (Intel Xeon).", "r²SCAN single point with a search for lower states in our DFT code (285 atoms): 111 s on 16 vCPUs (AMD EPYC).", "r²SCAN rough single points on the proposed forms in our DFT code, 2 runs (285 atoms): 91 to 189 s each on 16 vCPUs (AMD EPYC, Intel Xeon).", "r²SCAN relaxation in our DFT code, 15 runs (285 atoms): 11 to 28 s each on one H100.", "relaxations with a learned potential, and not DFT, 4 runs (285 atoms): 9 to 16 s each on one shared H100.", "r²SCAN single point with a search for lower states in our DFT code, 2 runs (285 atoms): 12 to 16 s each on one H100.", "HSE06 relaxation in our DFT code (285 atoms): 322 s on 16 vCPUs (AMD EPYC).", "HSE06 single point with a search for lower states in our DFT code (285 atoms): 36 s on one H200.", "HSE06 relaxation in our DFT code, 6 runs (285 to 570 atoms): 14 to 89 s each on one H100.", "HSE06 single point with a search for lower states in our DFT code, 4 runs (285 atoms): 37 to 65 s each on one H100.", "HISS single point with a search for lower states in our DFT code, 2 runs (285 atoms): 75 to 77 s each on one H100.", "HISS single point with a search for lower states in our DFT code (285 atoms): 59 s on one H200.", "TASK single point with a search for lower states in our DFT code, 2 runs (285 atoms): 13 to 17 s each on one H100.", "TASK single point with a search for lower states in our DFT code (285 atoms): 141 s on 16 vCPUs (AMD EPYC).", "HSE06 relaxation in our DFT code (570 atoms): 31 s on one H200."]}